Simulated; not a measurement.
{"formula": "MgMoO4", "space_group": "Cmcm", "property": "lattice thermal conductivity", "of": {"temperature_K": 600}, "method": {"name": "the phonons' Boltzmann equation with three-phonon, four-phonon and isotope scattering, and wave-like tunnelling between branches, on forces from r²SCAN", "program": "The DFT code, phono3py 4.13 and FourPhonon 1.3, with our own scripts for the force constants", "known_error": "In our test of r²SCAN near 300 K on 44 crystals that are bonded in three dimensions, it lay typically 13% above single crystals' measured values and 50% above polycrystals', and one in ten was off by a factor of 2."}, "notes": ["The crystal is taken as perfectly ordered, and any mixing of its elements on one kind of site, as in a solid solution, would usually lower the conductivity, and greatly if their masses differ widely.", "The conductivity is a mean over directions, for the perfect lattice as it is at 0 K, whether or not that survives to this temperature.", "The force constants were fitted to the forces in 118 randomly displaced supercells, with Born charges found by perturbation theory with r²SCAN.", "The strongest bonds set the cubic forces' share, which says little of a loosely held atom.", "The carriers' medians are weighted by the heat that each mode carries, and that of the free path needn't be the product of the other two. These medians follow whichever modes still carry the heat, so more scattering can raise them.", "Branches are counted from the lowest at each wavevector.", "The phonons' mesh has 810 wavevectors, and a listed mode's share of the heat is that of all its equivalent wavevectors together. The modes nearest Γ also stand for the longer waves that the mesh misses, so their shares, and those of the lowest frequencies, depend on the mesh.", "Tunnelling between branches is in the conductivity, and is left out of the shares of the heat and of the medians.", "The grains' walls are taken to scatter every phonon. The values by axis within one grain have the bulk crystal's tunnelling.", "An element's sites are numbered in the order in which the structure lists them.", "Wavevectors q are in the reciprocal axes of the conventional cell.", "The remaining notes are on the crystal's structure and ground state.", "In a wide-gap oxide of Ti, V, Nb, Ta, Mo or W, the gap in r²SCAN is typically 0 to 15% below the measured edge of absorption, by our tests."], "caution": "The crystal's structure or ground state is in some doubt; see the notes after the results.", "structure": {"cell": {"a": 5.738, "b": 8.616, "c": 6.351}, "sites": [["Mg", "4a", 0, 0, 0], ["Mo", "4c", 0, 0.3562, 0.25], ["O", "8f", 0, 0.2376, 0.0296], ["O", "8g", 0.2421, 0.9763, 0.25]], "relaxed_in": "r²SCAN", "starting_structure": "a calculated one from the Open Quantum Materials Database"}, "values": {"conductivity_W_per_m_K": 3.9, "conductivity_by_axis_W_per_m_K": {"a": 4.7, "b": 3.6, "c": 3.4}, "isotopically_pure_conductivity_W_per_m_K": 4.0, "conductivity_in_100_nm_grains_W_per_m_K": 3.3, "conductivity_by_axis_within_one_100_nm_grain_W_per_m_K": {"a": 4.0, "b": 3.0, "c": 3.0}, "frequency_below_which_heat_is_carried_in_100_nm_grains_cm-1": {"50%": 98, "90%": 337}, "percent_of_heat_by_the_lowest_three_branches_in_100_nm_grains": 56, "lattice_thermal_diffusivity_mm2_per_s": 1.4, "isochoric_heat_capacity_MJ_per_m3_K": 2.86, "heat_carriers": {"median_free_path_nm": 8.8, "median_speed_km_per_s": 2.9, "median_lifetime_ps": 3.1, "percent_of_heat_capacity_that_carries_half_the_heat": 2.1}, "frequency_below_which_heat_is_carried_cm-1": {"50%": 86, "90%": 301}, "percent_of_heat_by_frequency_cm-1": {"0 to 100": 59, "100 to 200": 22, "200 to 300": 9, "300 to 400": 4, "400 to 500": 1, "500 to 600": 0, "600 to 700": 0, "700 to 800": 1, "over 800": 5}, "percent_of_heat_by_branch": {"1": 22, "2": 20, "3": 20, "4": 5, "5": 4, "6": 4, "7 to 36": 25}, "modes_that_carry_the_most_heat": [{"branch": 3, "at": "q = (1/9, 0, 0)", "equivalent_wavevectors": 2, "frequency_cm-1": 45, "speed_km_per_s": 6.8, "lifetime_ps": 15, "percent_of_heat": 2.3}, {"branch": 3, "at": "q = (1/9, 1/5, 0)", "equivalent_wavevectors": 4, "frequency_cm-1": 58, "speed_km_per_s": 5.9, "lifetime_ps": 8.3, "percent_of_heat": 1.9}, {"branch": 3, "at": "q = (0, 1/5, 0)", "equivalent_wavevectors": 2, "frequency_cm-1": 40, "speed_km_per_s": 5.1, "lifetime_ps": 15, "percent_of_heat": 1.7}, {"branch": 2, "at": "q = (1/9, 0, 1/9)", "equivalent_wavevectors": 4, "frequency_cm-1": 29, "speed_km_per_s": 3.3, "lifetime_ps": 28, "percent_of_heat": 1.7}, {"branch": 2, "at": "q = (1/9, 1/5, 1/9)", "equivalent_wavevectors": 8, "frequency_cm-1": 41, "speed_km_per_s": 3.5, "lifetime_ps": 12, "percent_of_heat": 1.6}, {"branch": 3, "at": "q = (1/9, 1/5, 1/9)", "equivalent_wavevectors": 8, "frequency_cm-1": 65, "speed_km_per_s": 5.4, "lifetime_ps": 4.6, "percent_of_heat": 1.5}, {"branch": 1, "at": "q = (1/9, 0, 0)", "equivalent_wavevectors": 2, "frequency_cm-1": 20, "speed_km_per_s": 3.1, "lifetime_ps": 44, "percent_of_heat": 1.4}, {"branch": 3, "at": "q = (1/9, 0, 1/9)", "equivalent_wavevectors": 4, "frequency_cm-1": 52, "speed_km_per_s": 6.1, "lifetime_ps": 5.9, "percent_of_heat": 1.2}], "heat_capacity_weighted_anharmonic_linewidth_percent_of_frequency": 3.9, "cubic_forces_at_classical_thermal_displacements_percent_of_harmonic": 19, "four_phonon_percent_of_heat_carrying_phonons_scattering": 13, "tunnelling_percent_of_conductivity": 12}, "ground_state": {"method": "r²SCAN", "program": "dft", "energy_above_hull_meV_per_atom": 8, "magnetic_order": "none"}, "notes_on_the_results": {"notes": ["The conductivity would be 19% higher without four-phonon scattering, and unchanged in the relaxation-time approximation.", "Our own correction for the longest sound waves, which phono3py's mesh samples poorly, gives 9% of the conductivity.", "Tunnelling isn't calculated again for the mean values without four-phonon scattering, with one isotope of each element and in grains, but is held at 0.49 W/(m K).", "By the fitted force constants, the lowest optical mode at Γ is 113 cm⁻¹, moving the atoms mostly along c, with 60% of its kinetic energy on Mo and 40% on O (38% on O1); and the lowest mode of the waves that double the cell, at q = (1/2, 1/2, 0), is 82 cm⁻¹, moving the atoms mostly along b, with 53% of its kinetic energy on Mo, 33% on O (19% on O1 and 14% on O2) and 14% on Mg.", "A separate calculation of its harmonic spectrum, by frozen waves, found no imaginary mode at its own wavevectors.", "The remaining notes are on the crystal's structure and ground state.", "The crystal lies 8 meV per atom above another structure of this formula, a measured one (COD 2300504) in space group C2/m."]}, "run_times": {"this_property": ["Drawing of randomly displaced supercells: 2 s on 4 vCPUs (Intel Xeon).", "r²SCAN single point, 78 runs: from 10 s (36 atoms, 6 k-points) to 32 s (48 atoms, 2×2×2 k-mesh) on 4 vCPUs (AMD EPYC), summing to 26 min.", "r²SCAN single point, 44 runs: from 7 s (60 atoms, 6 k-points) to 16 s (48 atoms, 12 k-points) on 16 vCPUs (AMD EPYC), summing to 7.8 min.", "r²SCAN DFPT permittivity and Born charges with their ground state (12 atoms, 60 k-points, further k-points of its own for the field's response): 10 s on 16 vCPUs (AMD EPYC).", "phono3py and FourPhonon, phonon Boltzmann transport with three-phonon scattering and randomly sampled four-phonon processes, after a fit of force constants to given forces (12 atoms, 810 three-phonon q-points): 4.7 min on 16 vCPUs (AMD EPYC).", "Together these used 5.1 vCPU-hours."]}}